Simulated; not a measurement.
{"material": "P4/mmm FePt(101) on P-3m1 Ta₂C(0001)", "family": "joints between two conductors", "design": {"substrate": "Ta2C", "film": "FePt", "fit": 1}, "method": "One abrupt interface between two stoichiometric slabs in vacuum, at 0 K, with the film strained to the substrate. Indices are on the axes of each space group's standard setting. Each crystal was relaxed beforehand in r²SCAN+rVV10 in VASP. The learned potential PET-MAD ranked its faces and endings, and with D3 chose the arrangement, and but for magnetic metals and some other magnets set the film's thinning and inner displacements and each slab's far face, which DFT holds as they are. r²SCAN+rVV10 in our DFT code (PAW, 480 eV, dipole correction) relaxed up to 6 Å on each side of the interface, and the same atoms of each slab alone, for up to three pairs of endings. The values are those of the pair with the highest work of separation less the cost of its two cuts, which is the potential's less what the bare slabs gain in DFT.", "check_against_measurements": {"summary": "The works were compared with published values for 30 pairs. The 6 pairs of solid elements, whose values rest on estimated surface energies, were 0.27 J/m² off (root mean square), but the 24 of a metal on a carbide, nitride or boride, mostly measured as liquid drops and then raised by 28% (the median by which the solid metals' calculated surface energies exceed their liquids' measured surface tensions), were 1.3 J/m² too high on average, and their differences hardly beat predicting none (1.15 against 1.26 J/m²). The work functions of 41 faces, nearly all of elements, were 0.31 eV off, and 0.11 eV too low on average. Works between other compounds, and the distance, are unchecked. About a fifth of the library was added after this comparison: most of its magnets, ordered alloys and semimetals, every crystal of over 24 atoms, and those with Pr, Nd or a noble gas.", "properties": {"work of separation": {"bar": "missed, with an error in a change of 1.18 J/m², against a bar of 0.45 and 1.44 for predicting no change", "least_change_taken_as_resolved": "1.45 J/m²"}, "contact potential": {"bar": "missed, with an error in a change of 0.41 eV, against a bar of 0.30 and 0.82 for predicting no change", "least_change_taken_as_resolved": "0.45 eV"}}}, "warnings": ["Nothing tests how far the two crystals would react in time, or whether this interface could be grown. Other faces, endings or oxygen contents can give very different values."], "substrate": {"formula": "Ta2C", "space_group": "P-3m1", "lattice_lengths_A": [3.103, 3.103, 4.935], "face": "(0001)", "cells_in_the_ending": 1, "outer_planes_before_relaxing": "Ta, C at 1.3 Å, Ta at 2.5 Å", "on_the_relaxed_bare_face": "each element's outermost atom lies at a depth of 0.0 Å for Ta and 1.2 Å for C", "bare_work_function_eV": 5.05}, "film": {"formula": "FePt", "space_group": "P4/mmm", "lattice_lengths_A": [2.727, 2.727, 3.709], "face": "(101)", "cells_in_the_ending": 1, "outer_planes_before_relaxing": "FePt, FePt at 2.2 Å", "on_the_relaxed_bare_face": "each element's outermost atom lies at a depth of 0.0 Å for Fe and 0.2 Å for Pt", "note": "The lattice lengths are the unstrained crystal's, and the bare levels the strained film's.", "bare_work_function_eV": 4.85}, "fit": "2 cells of FePt(101) on 3 of Ta₂C(0001), with [11-1] along [1-100], in 25.0 Å² and 51 atoms; the film is strained by +1.1% and −1.5% in the plane and +0.2% along its normal", "values": {"work_of_separation_J_per_m2": 5.11, "shortest_distance_across_A": 2.55, "contact_potential_eV": -0.2}, "standard_errors": {}, "definitions": {"work_of_separation_J_per_m2": "The energy to part the interface into two relaxed slabs, with the film still strained.", "shortest_distance_across_A": "The shortest distance between an atom of the substrate and one of the film.", "contact_potential_eV": "The film's work function less the substrate's, on the bare faces that join."}, "search": ["the learned potential PET-MAD, with D3's dispersion, relaxed 32 placings, and has a work of separation of 5.94 J/m² for this one", "Ta₂C ends, before relaxing and in one cell of its face, in Ta, C at 1.3 Å, Ta at 2.5 Å", "FePt ends, before relaxing and in one cell of its face, in FePt, FePt at 2.2 Å", "FePt's (101) is (111) on the fcc-like axes that are often used for it", "the potential has no spin, and was given Cr in place of Fe", "in the search, ferromagnetic FePt kept its bulk's structure throughout"], "other_endings": [], "bonding": "shortest distance across 2.55 Å (Pt–Ta, the film's atom first); contacts within 1.17 times their covalent radii and 0.7 Å of both atoms' shortest: Pt–Ta 16.0 per nm² at 2.55–3.22 Å, Fe–Ta 24.0 per nm² at 2.71–3.04 Å", "structure": {"cell_A": [[0.0, 5.374, 0.0], [-4.654, -2.687, 0.0], [0.0, 0.0, 40.32]], "symbols": "Ta C Ta Ta C Ta Ta C Ta Ta C Ta Ta C Ta Ta C Ta Ta C Ta Ta C Ta Ta C Ta Fe Pt Fe Pt Fe Pt Fe Pt Fe Pt Fe Pt Fe Pt Fe Pt Fe Pt Fe Pt Fe Pt Fe Pt", "substrate_atoms": 27, "positions_from_the_learned_potential_A": [[-1.55, 0.9, 7.31], [-3.1, 0.0, 8.58], [-3.1, 1.8, 9.83], [-1.55, 0.9, 12.24], [-3.1, -0.0, 13.49], [-3.1, 1.79, 14.75], [-1.57, 0.91, 17.15], [-3.11, -0.01, 18.44], [-3.1, 1.78, 19.71], [-3.1, -1.79, 7.31], [-4.65, -2.68, 8.58], [-4.65, -0.89, 9.83], [-3.1, -1.79, 12.24], [0.0, 0.0, 13.49], [0.0, 1.79, 14.75], [-3.09, 3.58, 17.17], [-4.63, 2.68, 18.37], [-0.05, 1.72, 19.64], [-4.65, 0.9, 7.31], [-1.55, 2.69, 8.58], [-1.55, -0.89, 9.83], [0.0, 3.58, 12.24], [-1.55, 2.69, 13.49], [-1.55, 4.48, 14.75], [-4.65, 0.89, 17.17], [-1.55, 2.7, 18.45], [-1.51, -0.81, 19.64], [-1.34, 2.14, 33.01], [-3.67, 0.79, 33.01], [-0.52, 3.55, 30.8], [-0.52, 0.86, 30.8], [-4.36, 2.28, 28.6], [-4.36, -0.41, 28.6], [-1.22, 2.35, 26.4], [-3.54, 1.01, 26.4], [-0.4, 3.76, 24.2], [-0.4, 1.08, 24.2], [-1.91, 1.15, 22.0], [-4.24, -0.2, 22.0], [-3.67, -1.89, 33.01], [-1.34, -0.55, 33.01], [-2.85, -0.48, 30.8], [-2.85, 2.21, 30.8], [-2.03, 0.93, 28.6], [-2.03, 3.62, 28.6], [-3.54, -1.68, 26.4], [-1.22, -0.34, 26.4], [-2.73, -0.27, 24.2], [-2.73, 2.42, 24.2], [-4.24, 2.49, 22.0], [-1.91, 3.83, 22.0]], "relaxed_positions_A": [[-1.55, 0.9, 7.31], [-3.1, 0.0, 8.58], [-3.1, 1.8, 9.83], [-1.55, 0.9, 12.24], [-3.1, 0.0, 13.49], [-3.1, 1.79, 14.75], [-1.56, 0.9, 17.17], [-3.11, -0.01, 18.45], [-3.11, 1.79, 19.69], [-3.1, -1.79, 7.31], [-4.65, -2.68, 8.58], [-4.65, -0.89, 9.83], [-3.1, -1.79, 12.24], [0.0, 0.0, 13.49], [0.0, 1.79, 14.75], [-3.1, 3.59, 17.19], [-4.65, 2.69, 18.39], [-0.04, 1.74, 19.7], [-4.65, 0.9, 7.31], [-1.55, 2.69, 8.58], [-1.55, -0.89, 9.83], [0.0, 3.58, 12.24], [-1.55, 2.69, 13.49], [-1.55, 4.48, 14.75], [-4.65, 0.89, 17.19], [-1.54, 2.69, 18.45], [-1.52, -0.84, 19.66], [-1.41, 1.97, 33.0], [-3.74, 0.63, 33.0], [-0.6, 3.39, 30.8], [-0.6, 0.7, 30.8], [-4.43, 2.11, 28.6], [-4.43, -0.57, 28.6], [-1.33, 2.13, 26.41], [-3.65, 0.78, 26.41], [-0.6, 3.53, 24.26], [-0.5, 0.87, 24.2], [-1.82, 0.98, 21.96], [-4.15, -0.09, 22.08], [-3.74, -2.06, 33.0], [-1.41, -0.72, 33.0], [-2.92, -0.64, 30.8], [-2.92, 2.04, 30.8], [-2.11, 0.77, 28.6], [-2.11, 3.46, 28.6], [-3.64, -1.91, 26.41], [-1.31, -0.55, 26.41], [-2.8, -0.57, 24.26], [-2.88, 2.11, 24.18], [-4.38, 2.45, 21.98], [-2.04, 3.56, 21.95]], "largest_force_eV_per_A": 0.043}, "run_times": ["structure search with the learned potential PET-MAD and D3 (51 atoms): 51 s on 16 vCPUs (Intel Xeon).", "r²SCAN+rVV10 relaxation of a slab in our DFT code, 3 runs (24 to 51 atoms): 35 to 1,199 s each on 16 vCPUs (AMD EPYC).", "r²SCAN+rVV10 single point of a slab in our DFT code, 3 runs (24 to 51 atoms): 38 to 426 s each on 16 vCPUs (AMD EPYC)."]}